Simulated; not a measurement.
{"formula": "LiCdSI", "space_group": "R3m", "property": "relaxed structure and formation energy", "method": {"name": "r²SCAN+rVV10", "program": "dft"}, "notes": ["A learned potential took the relaxation's first steps, and DFT finished it. No distortion of lower symmetry was looked for, except any that an order of spins or orbitals brings, so the crystal may be unstable against one.", "The values with spin–orbit coupling rest on a further run, with no atom moved. All the others leave it out.", "The hull is built from a list of measured and predicted phases of these elements, in the same method. Most of those were relaxed by a learned potential and then loosely by DFT, which in a few left the potential's cell as it was.", "Our list of phases has no other structure of this formula, so none was compared.", "The gap in r²SCAN+rVV10 is typically 20 to 30% too narrow, by our tests.", "With spin–orbit coupling a gap in r²SCAN+rVV10 is usually too narrow, so it needn't be nearer the real one than the gap without."], "structure": {"cell": {"a": 4.232, "c": 21.307}, "sites": [["Li", "3a", 0, 0, 0], ["Cd", "3a", 0, 0, 0.4742], ["S", "3a", 0, 0, 0.1106], ["I", "3a", 0, 0, 0.612]], "relaxed_in": "r²SCAN+rVV10", "before_relaxation": {"source": "a calculated one from the Alexandria database", "space_group": "R3m", "cell": {"a": 4.281, "c": 21.694}, "sites": [["Li", "3a", 0, 0, 0], ["Cd", "3a", 0, 0, 0.4744], ["S", "3a", 0, 0, 0.1104], ["I", "3a", 0, 0, 0.612]]}}, "values": {"formation_energy_eV_per_atom": -1.031, "energy_above_hull_meV_per_atom": 45, "cohesive_energy_eV_per_atom": 2.9, "band_gap_eV": 2.17, "gap_is_direct": true, "least_direct_gap_eV": 2.17, "density_g_per_cm3": 4.19, "volume_Å3_per_atom": 27.54, "magnetic_order": "none", "formation_energy_with_spin_orbit_eV_per_atom": -1.023, "band_gap_with_spin_orbit_eV": 2.04, "least_direct_gap_with_spin_orbit_eV": 2.04, "dimensions_of_bonding": 3, "is_polar": true, "nearest_neighbours_Å": {"Li–S": 2.36, "Cd–S": 2.53, "Li–I": 2.71}, "neighbours": {"Li": "1 S at 2.36 Å and 3 I at 2.71 Å [LiSI₃ tetrahedron, angles 103 to 115°]", "Cd": "3 S at 2.53 Å and 1 I at 2.94 Å [CdS₃I tetrahedron, angles 105 to 114°]", "S": "1 Li at 2.36 Å and 3 Cd at 2.53 Å", "I": "3 Li at 2.71 Å and 1 Cd at 2.94 Å"}, "shortest_distances_of_other_pairs_Å": {"Li–Cd": 3.87}, "lowest_mixture_of_other_formulas": [{"formula": "CdS", "space_group": "P6_3mc", "share_of_atoms": 0.5, "formation_energy_eV_per_atom": -0.786, "structure_is_from": "the Materials Project"}, {"formula": "LiI", "space_group": "Fm-3m", "share_of_atoms": 0.5, "formation_energy_eV_per_atom": -1.365, "structure_is_from": "the Materials Project"}], "energy_above_that_mixture_meV_per_atom": 45}, "notes_on_the_results": {"notes": ["Through its 1 S and 3 I, Li shares corners with 6 Li (Li–I–Li 103°) and 6 Cd. Through its 3 S and 1 I, Cd shares corners with 6 Li and 6 Cd (Cd–S–Cd 114°).", "The formation energy is relative to bcc Li, hcp Cd, orthorhombic S₈ and solid I₂.", "No moments survive from a start with parallel spins.", "The band gap is direct, at Γ."], "on_the_method": {"known_error": "On compounds with a large volume per atom in our tests, it missed measured formation enthalpies by 0.06 eV per atom and volumes by 1.7% on average. Its competing phases and elements may have used any of our builds. Put on one zero, their energies agreed within 0.13 meV per atom in nine of ten, but about one magnetic run in fifty ended in another state."}}, "run_times": {"relaxation_and_ground_state": ["The learned potential PET-MAD, first guess at the structure, which DFT may not use (4 atoms): 9 s on 4 vCPUs (AMD EPYC).", "r²SCAN+rVV10 single point, 3 runs (4 atoms): from 4 s (64 k-points) to 10 s (392 k-points) on 4 vCPUs (Intel Xeon), summing to 24 s.", "r²SCAN+rVV10 relaxation (4 atoms, 108 k-points, 5 steps): 9 s on 4 vCPUs (Intel Xeon).", "r²SCAN+rVV10 single point with band energies, 2 runs (4 atoms, 108 k-points): 5 s (bands at 3 k-points) and 10 s (bands at 68 k-points) on 4 vCPUs (Intel Xeon).", "r²SCAN+rVV10+SOC single point with band energies (4 atoms, 64 k-points, bands at 7 k-points): 12 s on 4 vCPUs (Intel Xeon).", "r²SCAN+rVV10+SOC single point with band energies (4 atoms, 64 k-points, with a search for the band edges over many further k-points): 6 s on 16 vCPUs (Intel Xeon).", "Together these used 6.2 vCPU-minutes."]}}